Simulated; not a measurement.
{"formula": "Co2Pd", "space_group": "P-3m1", "property": "electric field gradients and quadrupole couplings", "method": {"name": "r²SCAN", "program": "our DFT code", "known_error": "In our tests on 74 crystals, none a known magnet or with a U, 83 quadrupole couplings lay typically 10% from the measured ones, but small ones can be far off, and in four salts with nearly degenerate d orbitals Fe's Mössbauer splittings were mostly 1.6 to 3 times too large."}, "notes": ["The gradients are for atoms at rest. Vzz is the tensor's principal value of largest size. A coupling is the size of eQVzz/h, for the isotope's tabulated quadrupole moment Q (Stone, IAEA, INDC(NDS)-0833, 2021).", "The gradient at Pd is what is left of large parts that cancel. In our repeats of gradients over 0.3 × 10²¹ V/m² that passed our other checks, our DFT code's and VASP's sizes differed by over a quarter at 3 of 36 sites of Pd and 12 of 55 of Pt.", "The gradients are those of the magnetic state, whose order, uneven filling of the orbitals or slight distortion can give a site a gradient or an asymmetry that the structure's symmetry forbids. Where it makes a site's atoms differ, the largest is given. An NQR line leaves out the hyperfine field of that order, which would split it.", "The remaining notes are on the crystal's structure and ground state.", "r²SCAN puts the magnetic metals Cr, Fe and Co too low in energy beside many of their compounds, so one that has been made can seem unstable, most of all where that element is among its competing phases.", "r²SCAN can give a metal moments that are too large, or that the real one lacks, and can choose the wrong order."], "caution": "Some of these results are doubtful; see the notes after them.", "values": {"sites": {"Co": {"Vzz_1e21_V_per_m2": -1.31, "asymmetry": 0.0, "Vzz_axis": "along c", "isotope": "59Co", "quadrupole_coupling_size_MHz": 13.3, "highest_NQR_line_MHz": 2.85}, "Pd": {"Vzz_1e21_V_per_m2": 4.38, "asymmetry": 0.0, "isotope": "105Pd", "quadrupole_coupling_size_MHz": 69.9, "highest_NQR_line_MHz": 21.0}}}, "structure": {"cell": {"a": 2.613, "c": 6.252}, "sites": [["Co", "2d", "1/3", "2/3", 0.3495], ["Pd", "1a", 0, 0, 0]], "relaxed_in": "r²SCAN", "starting_structure": "a calculated one from the Materials Project"}, "ground_state": {"method": "r²SCAN", "program": "our DFT code", "energy_above_hull_meV_per_atom": 107, "magnetic_order": "ferromagnetic"}, "notes_on_the_results": {"notes": ["By Löwdin's projections, Co's d orbitals hold 7.72 electrons, and dxy + dx²−y² − (dxz + dyz)/2 − dz² is −0.02, with z along the axis of Vzz. These counts move charge from anions to cations, so they compare only between sites with like neighbours, and to about 0.03 electron. A positive imbalance makes Vzz more positive, but uneven p orbitals, which aren't counted, often outweigh it.", "At Pd, a coarser mesh of k-points may change the gradient by up to a quarter, or by 0.04 × 10²¹ V/m² where it is small.", "The remaining notes are on the crystal's structure and ground state.", "Another structure of this formula, one from Alexandria in space group I4/mmm, lies 42 meV per atom below the crystal."]}, "run_times": {"this_property": ["Our DFT code, r²SCAN single point with electric field gradients, 2 runs (3 atoms, spin-polarised): 42 s (11,979 k-points) and 1.7 min (30,375 k-points) on 16 vCPUs (AMD EPYC).", "Our DFT code, r²SCAN single point (3 atoms, 6,561 k-points, spin-polarised): 85 s on 4 vCPUs (Intel Xeon).", "Together these used 44 vCPU-minutes."]}}